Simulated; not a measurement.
{"title": "Selective deposition: binding and first reactions of RuO₄ [ruthenium tetroxide] on bare Rh(111)", "notation": "A star marks what is bound to the surface.", "series": [{"series": "Selective deposition: RuO₄ [ruthenium tetroxide] on each surface", "what_changes": "the surface"}, {"series": "Selective deposition: each precursor on bare Rh(111)", "what_changes": "the precursor"}], "method": {"slab": "The slab was cut from the bulk crystal, with 4 atomic layers. The lowest 2 are held at the bulk's places. For this record DFT relaxed all but the 32 held atoms of the slab's 64 (Rh₆₄), in a periodic cell of 10.71 by 10.71 Å at 120° (0.99 nm²) that is 25 Å high.", "dft": "Plane-wave PAW DFT, with a cutoff of 540 eV (around which the plane waves fade out), a 3×3 mesh of k-points centred on Γ, Gaussian smearing of 0.2 eV and a dipole correction. Each gas is one molecule in a box, at the same cutoff. Structures were converged on r²SCAN+rVV10's own forces, to 0.03 eV/Å unless a doubt says otherwise, by our optimiser, in which a learned potential only chooses the next point. Each energy is then a single point with a search for lower electronic states, magnetic ones included. That search keeps the slab's magnetic order. The values in optB88-vdW, rev-vdW-DF2 and RPBE are such single points on r²SCAN+rVV10's structures, and not those methods' own minima or saddles. RPBE has no dispersion term, so can put a state that dispersion binds, as it does a large adsorbed molecule, far too high.", "search_for_poses": "Poses of the whole molecule were proposed by the learned potential PET-MAD-S 1.6.0 and another learned potential, from 208 starts and by brief heating. DFT relaxed 6 of the lowest. The bound state is the lowest that stayed whole, of those and of the reactions' own starts, and a lower one may exist.", "search_for_reactions": "The sorts of reaction were chosen by rule, from the molecule's groups and the face's sites. Each was searched with the potential PET-MAD (PET-MAD-S 1.6, learned from r²SCAN without spin), with D3(BJ) added, from many docked starts at a few sites of each kind and from the lowest poses, by climbing from half-made bonds and by driving them. DFT followed the likeliest paths of the likeliest sorts, going by their tops and by how firmly their products are held. A product is its own path's, and a lower one may lie at another site. A saddle has a negative curvature in DFT, and was followed down on both sides. No barrier was searched for between the gas, the bound state and a path's own start. A lower path, or another reaction altogether, may exist.", "warnings": "The optimiser's points go through the program's interface for dynamics, which can warn of a trajectory's energy whenever the search jumps to an unrelated structure. A real change of electronic state at a given structure shows against its single point, and is then listed as a doubt.", "states": "All of these are r²SCAN+rVV10's, unless a key names another method. An atom's number is its place in the cell, and a bonded neighbour is any atom within about 1.3 times the sum of the covalent radii, which at a saddle can be a mere contact. Energies count from the surface before the step, with any arriving gas far away. An imaginary wavenumber is from DFT's curvature along a direction that the optimiser's model gave, so its size is a lower limit. Atoms' moments are Hirshfeld's. Where a molecule has no bound empty level, its LUMO is a state of its box. A d band's centre is taken from 10 eV below the Fermi level to 5 eV above. The dipole is the whole cell's, and is positive where its positive end is on top. Lists of vibrations hold the other atoms still, and so can give a smaller imaginary one. Positions are those of the molecule and the atoms that hold it, with the vacuum along +z."}, "known_errors": ["This method's transition states missed our check against measurements: r²SCAN+rVV10 put 18 of 19, mostly of small molecules on silicon and metals, lower against the gas than experiments do, and was off by 0.38 eV on average (76% of their mean size, or 3.7 decades in a rate at 250 °C), and rev-vdW-DF2 by 0.30 eV (59%). A second check judged r²SCAN+rVV10's mean errors by pass marks that we fixed beforehand. Its measurements are mostly of small molecules, and its desorptions mostly of weakly bound ones, near 200 K. The 55 free-energy barriers to desorption from metals were 22% off, mostly too high, which passes, but is no better than guessing one value for all (rev-vdW-DF2 was 30% off, mostly too low, and misses). Without Au and Ag r²SCAN+rVV10's error is 32%, which would miss. The 31 on bare oxides and graphite were 18% off, which passes (rev-vdW-DF2 was 29% off, and misses). The 20 prefactors of desorption were 1.5 decades off, mostly too high, which only just passes, but is no better than guessing one value for all. The 16 free-energy barriers to a first reaction on metals were 26% off, mostly too low, which misses (rev-vdW-DF2 was 26% off, mostly too low, and misses). The 14 free-energy barriers to a layer's decomposition on metals were 51% off, mostly too high, which misses, and is no better than guessing one value for all (rev-vdW-DF2 was 50% off, and misses). The worst was four times too high, in a perfect layer that left its fragments no free site, and 3 more layers gave no value. The 10 chances that a precursor reacts at a collision were 4.2 decades off, too high in 8, which misses, and is no better than guessing one value for all (rev-vdW-DF2 was 4.0 decades off, too high in 8, and misses). About half of those references are our estimates from the dose that saturates a face, whereas the calculation is for its best site. The 12 chances that H₂ or CH₄ reacts at a collision with a metal were 1.6 decades off, too high in 12, which passes (rev-vdW-DF2 was 1.0 decades off, too high in 10, and passes). The 43 full layers' densities were 27% off, which misses. On metals the outcome was right for 42 of 43 molecules that react on heating, and 18 of 27 that leave whole, which misses. Another 5 of its slowest cases hadn't ended. No rate was checked for a precursor of Mo, Ru or Hf, on a native oxide, or for any precursor on a layer.", "In r²SCAN+rVV10, 39 bound states moved by 0.02 eV on average (1% of the binding), and by 0.2 eV at most. The tops of 34 fastest reactions moved by 0.11 eV (11% of the barrier): four were lower by 0.1 to 0.5 eV, and three were higher, the worst by 0.8 and 1.2 eV. Once a slower reaction's top fell by 0.5 eV, which made it the fastest. Both searches share their potentials and their rules for sites, so they can miss the same path.", "Outside the rates, energies are electronic ones, extrapolated to no smearing, with no zero-point, thermal or entropy terms and no spin–orbit coupling. They hold for this slab and coverage, and the slab's size wasn't varied for this case.", "The face is one ideal slab, without steps, defects or impurities other than any that its description names, and it carries one such molecule in each cell.", "These are calculated steps on ideal slabs, and no forecast of whether or where a film grows, even where the methods agree. A rule that we built on such steps called 22 of 50 published cases of selective deposition rightly (44%), where always saying “no selectivity” gets 25."], "binding": {"value": {"quantity": "adsorption energy, which is negative where it binds. With its sign turned it's the barrier to desorption, if none lies in the way of adsorption", "eV": {"r²SCAN+rVV10": -3.52, "optB88-vdW": -2.79, "rev-vdW-DF2": -2.78, "RPBE": -0.99}, "agreement": "The slab's 3 methods with dispersion agree on the sign, and span 0.74 eV, or 21% of r²SCAN+rVV10's value. RPBE, without dispersion, has the same sign as r²SCAN+rVV10."}, "relaxed_poses_above_the_lowest_in_r²SCAN+rVV10_eV": "0.00 (it reacted), 0.53, 0.54, 0.60, 0.63, 0.71. These are the relaxations' own energies, before any search for a lower magnetic state.", "held_by": "3 bonds between its Ru and the face's Rh and 7 bonds between its O and the face's Rh", "shortest_distances_Å": {"its Ru to the face's Rh": 2.41, "its O to the face's Rh": 2.02}, "its_most_stretched_bond": "Ru–O, by 21%", "states": {"the surface alone": {"bonded_neighbours_Å": {"Rh59": "9 Rh at 2.66 to 2.68", "Rh60": "9 Rh at 2.66 to 2.68"}, "bader_charges_e": {"Rh59": -0.05, "Rh60": -0.05}, "moments_muB": {"cell": 0.5, "Rh59": -0.46, "Rh60": -0.46}, "work_function_eV": 5.22, "d_band_centres_from_the_fermi_level_eV": {"Rh59": -1.95, "Rh60": -1.95}, "cell's_moment_by_method_muB": {"r²SCAN+rVV10": 0.5, "rev-vdW-DF2": 0.0, "optB88-vdW": 0.0, "RPBE": 0.0}, "dipole_e_Å": 0.01}, "the free molecule": {"bonded_neighbours_Å": {"Ru65": "O69 1.68, O66 1.68, O68 1.68, O67 1.68", "O68": "Ru65 1.68"}, "bader_charges_e": {"Ru65": 2.42, "O68": -0.61}, "homo_lumo_gap_eV": {"r²SCAN+rVV10": 3.5}}, "the bound molecule": {"bonded_neighbours_Å": {"Rh59": "Ru65 2.41, 9 Rh at 2.58 to 2.90", "Rh60": "O68 2.02, 9 Rh at 2.66 to 2.73", "Ru65": "O69 1.66, O66 1.99, O68 1.99, O67 2.04, Rh59 2.41, Rh63 2.87, Rh64 2.87", "O68": "Ru65 1.99, Rh60 2.02, Rh64 2.04"}, "bader_charges_e": {"Rh59": -0.04, "Rh60": 0.21, "Ru65": 1.59, "O68": -0.84, "sum over the atoms from the gas": -1.58}, "moments_muB": {"cell": 2.57, "Rh59": -0.1, "Rh60": -0.11, "Ru65": 0.0, "O68": 0.02}, "work_function_eV": 5.66, "dipole_e_Å": -0.23}}, "vibrations": {"method": "r²SCAN+rVV10, harmonic, with imaginary wavenumbers written as negative", "moving_atoms": "O4Ru", "zero_point_energy_less_the_reactants_eV": -0.03, "wavenumbers_per_cm": [970, 484, 460, 459, 442, 400, 377, 372, 290, 279, 208, 171, 125, 98, 97]}, "positions_Å": "Rh52 6.74 13.17 12.53; Rh58 4.01 8.51 12.59; Rh59 2.54 10.75 12.46; Rh60 1.34 13.13 12.59; Rh63 5.44 10.77 12.60; Rh64 4.01 13.25 12.60; Ru65 3.46 11.28 14.62; O66 4.57 9.71 14.12; O67 5.15 12.25 14.02; O68 2.66 13.03 14.12; O69 2.70 10.84 16.03"}, "notes_on_the_binding": ["In optB88-vdW the atoms' moments differ much from r²SCAN+rVV10's in the surface alone and the bound molecule.", "In rev-vdW-DF2 the atoms' moments differ much from r²SCAN+rVV10's in the surface alone and the bound molecule.", "In RPBE the atoms' moments differ much from r²SCAN+rVV10's in the surface alone and the bound molecule."], "reactions": [{"sort": "scission of its Ru–O bond", "equation": "RuO₄ → RuO₃* + O*", "reacting_bonds": {"where_the_path's_search_began": "with the molecule's Ru brought to a Rh atom bonded to nine Rh, and its O to a Rh atom bonded to nine Rh", "bonds_to_break": ["Ru65–O67"], "pairs_that_the_search_drew_together": ["Ru65–Rh59", "O67–Rh64"]}, "outcome": "One saddle was found on the path. The product has a lower form, which a learned potential found and DFT relaxed, and the way to it wasn't calculated. The reaction energy is that form's.", "values": [{"quantity": "barrier, from the bound molecule to the highest saddle", "eV": {"r²SCAN+rVV10": 0.06, "optB88-vdW": 0.02, "rev-vdW-DF2": 0.03, "RPBE": 0.02}, "agreement": "The slab's 3 methods with dispersion span 0.04 eV, about a value near zero."}, {"quantity": "energy of the highest saddle, from the reactants apart", "eV": {"r²SCAN+rVV10": -3.45, "optB88-vdW": -2.77, "rev-vdW-DF2": -2.75, "RPBE": -0.97}, "agreement": "The slab's 3 methods with dispersion agree on the sign, and span 0.70 eV, or 20% of r²SCAN+rVV10's value. RPBE, without dispersion, has the same sign as r²SCAN+rVV10."}, {"quantity": "reaction energy with all the products on the surface, from the reactants apart", "eV": {"r²SCAN+rVV10": -4.35, "optB88-vdW": -3.6, "rev-vdW-DF2": -3.61, "RPBE": -1.92}, "agreement": "The slab's 3 methods with dispersion agree on the sign, and span 0.75 eV, or 17% of r²SCAN+rVV10's value. RPBE, without dispersion, has the same sign as r²SCAN+rVV10."}], "notes": ["In the potential, 3 of the 23 paths that were found reached the product with no saddle.", "In optB88-vdW the atoms' moments differ much from r²SCAN+rVV10's in the surface before the step, the path's start, the saddle, the path's end and the settled product.", "In rev-vdW-DF2 the atoms' moments differ much from r²SCAN+rVV10's in the surface before the step, the path's start, the saddle, the path's end and the settled product.", "In RPBE the atoms' moments differ much from r²SCAN+rVV10's in the surface before the step, the path's start, the saddle, the path's end and the settled product."], "states": [{"state": "the path's start", "is": "a minimum", "energy_eV": -3.52, "lengths_Å": {"Ru65–O67": 2.04, "Ru65–Rh59": 2.41, "O67–Rh64": 2.07}, "bonded_neighbours_Å": {"Rh59": "Ru65 2.41, 9 Rh at 2.58 to 2.90", "Rh64": "O68 2.05, O67 2.07, 9 Rh at 2.63 to 2.90, Ru65 2.88", "Ru65": "O69 1.66, O66 1.99, O68 1.99, O67 2.04, Rh59 2.41, Rh63 2.88, Rh64 2.88", "O67": "Ru65 2.04, Rh63 2.07, Rh64 2.07, Rh52 2.36"}, "bader_charges_e": {"Rh59": -0.04, "Rh64": 0.36, "Ru65": 1.59, "O67": -0.88, "sum over the atoms from the gas": -1.58}, "moments_muB": {"cell": 2.58, "Rh59": -0.1, "Rh64": -0.07, "Ru65": 0.0, "O67": 0.0}, "work_function_eV": 5.66, "dipole_e_Å": -0.23, "other_bonds_since_the_reactants": "Rh52–O67, Rh58–O66, Rh60–O68, Rh63–Ru65, Rh63–O66, Rh63–O67, Rh64–Ru65 and Rh64–O68 formed"}, {"state": "the saddle", "is": "a saddle", "energy_eV": -3.45, "lengths_Å": {"Ru65–O67": 2.41, "Ru65–Rh59": 2.4, "O67–Rh64": 2.03}, "imaginary_wavenumber_per_cm": 157, "bonded_neighbours_Å": {"Rh59": "Ru65 2.40, 9 Rh at 2.58 to 2.89", "Rh64": "O67 2.03, O68 2.05, 9 Rh at 2.63 to 2.89, Ru65 2.96", "Ru65": "O69 1.66, O68 1.95, O66 1.95, Rh59 2.40, Rh64 2.96, Rh63 2.96", "O67": "Rh63 2.03, Rh64 2.03, Rh52 2.08"}, "bader_charges_e": {"Rh59": -0.03, "Rh64": 0.38, "Ru65": 1.51, "O67": -0.86, "sum over the atoms from the gas": -1.66}, "moments_muB": {"cell": 2.63, "Rh59": -0.06, "Rh64": -0.04, "Ru65": -0.23, "O67": 0.02}, "work_function_eV": 5.63, "dipole_e_Å": -0.22, "other_bonds_since_the_reactants": "Rh52–O67, Rh58–O66, Rh60–O68, Rh63–Ru65, Rh63–O66, Rh63–O67 and Rh64–O68 formed"}, {"state": "the path's end", "is": "a minimum", "energy_eV": -3.55, "lengths_Å": {"Ru65–O67": 2.95, "Ru65–Rh59": 2.39, "O67–Rh64": 2.01}, "bonded_neighbours_Å": {"Rh59": "Ru65 2.39, 9 Rh at 2.57 to 2.87", "Rh64": "O67 2.01, O68 2.08, 9 Rh at 2.64 to 2.87, Ru65 3.14", "Ru65": "O69 1.67, O66 1.92, O68 1.92, Rh59 2.39, Rh64 3.14, Rh63 3.14", "O67": "Rh52 1.95, Rh63 2.01, Rh64 2.01"}, "bader_charges_e": {"Rh59": -0.03, "Rh64": 0.39, "Ru65": 1.48, "O67": -0.81, "sum over the atoms from the gas": -1.69}, "moments_muB": {"cell": 3.69, "Rh59": -0.08, "Rh64": -0.06, "Ru65": 0.66, "O67": 0.02}, "work_function_eV": 5.64, "dipole_e_Å": -0.22, "other_bonds_since_the_reactants": "Rh52–O67, Rh58–O66, Rh60–O68, Rh63–Ru65, Rh63–O66, Rh63–O67, Rh64–Ru65 and Rh64–O68 formed"}, {"state": "the settled product", "bonded_neighbours_Å": {"Rh59": "O66 2.01, Ru65 2.58, 9 Rh at 2.65 to 2.84", "Rh64": "O67 1.99, 9 Rh at 2.64 to 2.75", "Ru65": "O66 1.78, O69 1.79, O68 1.79, Rh59 2.58, Rh55 2.59, Rh54 2.59", "O67": "Rh52 1.97, Rh64 1.99, Rh63 1.99"}, "bader_charges_e": {"Rh59": 0.19, "Rh64": 0.23, "Ru65": 1.43, "O67": -0.77}, "moments_muB": {"cell": 2.25, "Rh59": -0.13, "Rh64": -0.16, "Ru65": -0.01, "O67": 0.0}, "work_function_eV": 5.47, "dipole_e_Å": -0.13}], "vibrations_at_its_top": {"method": "r²SCAN+rVV10, harmonic, with imaginary wavenumbers written as negative", "moving_atoms": "O4Ru", "zero_point_energy_less_the_reactants_eV": -0.04, "wavenumbers_per_cm": [958, 491, 478, 444, 434, 415, 378, 355, 305, 223, 176, 164, 111, 96, -151]}, "positions_Å": {"the saddle": "Rh52 12.09 3.89 12.56; Rh58 9.37 -0.76 12.59; Rh59 7.90 1.47 12.46; Rh60 6.71 3.86 12.59; Rh63 10.79 1.49 12.60; Rh64 9.36 3.96 12.60; Ru65 8.71 1.94 14.67; O66 9.90 0.48 14.14; O67 10.68 3.07 13.86; O68 8.04 3.69 14.14; O69 7.83 1.43 15.98", "the settled product": "Rh52 12.07 3.88 12.56; Rh54 6.70 -0.89 12.60; Rh55 5.26 1.61 12.60; Rh59 8.10 1.58 12.61; Rh63 10.75 1.52 12.56; Rh64 9.37 3.91 12.56; Ru65 6.67 0.76 14.59; O66 8.21 1.65 14.62; O67 10.73 3.10 13.77; O68 5.13 1.66 14.62; O69 6.68 -1.03 14.62"}}], "rates": {"about": "Rates are by transition-state theory, from each named method's energies on r²SCAN+rVV10's structures, with a value for each temperature. The spread is the range of the methods' logarithms. rev-vdW-DF2 and optB88-vdW are close kin, so their agreement shows little. Gases are ideal, with their translation, rigid rotation, symmetry number and spin. Calculated vibrations are r²SCAN+rVV10's harmonic ones, of the whole molecule and of the surface's light atoms that it engages. A small imaginary one counts as real, and any under 50 cm⁻¹ is raised to that. Every site is taken to cover 0.2 nm², to match the calculated one, to ignore its neighbours and to trap each molecule that strikes it while it's empty. Desorption follows from that by detailed balance. “At once” marks a constant over kT/h, about 10¹³ s⁻¹, where this theory fails and no spread is given. A reaction's rate is how fast an unreacted site is converted for good, if that were its only reaction. A product can fall back until its by-product leaves, or until a further step uses it up, which is assumed to take a second. Only the time that a site spends unreacted is counted, so a rate can exceed that step's. The rate includes the wait for a molecule, so it can't exceed the collisions, and methods that all reach that limit may still differ on the barrier. Tunnelling, other conformers and a weakly bound molecule's free gliding are left out, so the spread isn't the whole error. These are single steps on an ideal face, and not rates of growth.", "celsius": [150, 250, 350, 450], "gas_pressure_Pa": 10, "log10_collisions_with_a_site_per_second": [4.3, 4.3, 4.2, 4.2], "the_whole_molecule": {"vibrations": "calculated", "entropy_of_adsorption_J_per_mol_K_at_250_C_and_1_bar": -173, "desorption": {"log10_prefactor_per_second_at_250_C": 17.1, "arrhenius_activation_energy_eV_at_250_C": {"r²SCAN+rVV10": 3.45, "rev-vdW-DF2": 2.72, "optB88-vdW": 2.73}, "log10_rate_constant_per_second": {"r²SCAN+rVV10": [-24.1, -16.2, -10.9, -7.0], "rev-vdW-DF2": [-15.3, -9.1, -4.9, -1.9], "optB88-vdW": [-15.4, -9.2, -5.0, -2.0], "spread": [8.8, 7.1, 6.0, 5.1]}}, "log10_share_of_sites_taken_if_it_did_not_react": {"r²SCAN+rVV10": [0.0, 0.0, 0.0, 0.0], "rev-vdW-DF2": [0.0, 0.0, 0.0, 0.0], "optB88-vdW": [0.0, 0.0, 0.0, 0.0], "spread": [0.0, 0.0, 0.0, 0.0]}}, "reactions": [{"equation": "RuO₄ → RuO₃* + O*", "vibrations": "calculated", "over_its_transition_state_from_the_bound_molecule": {"log10_prefactor_per_second_at_250_C": 12.7, "arrhenius_activation_energy_eV_at_250_C": {"r²SCAN+rVV10": 0.06, "rev-vdW-DF2": 0.03, "optB88-vdW": 0.02}, "log10_rate_constant_per_second": {"r²SCAN+rVV10": [12.0, 12.1, 12.2, 12.3], "rev-vdW-DF2": [12.3, 12.4, 12.4, 12.5], "optB88-vdW": [12.5, 12.5, 12.5, 12.6], "spread": [0.5, 0.4, 0.3, 0.3]}}, "log10_reverse_rate_constant_per_second": {"r²SCAN+rVV10": [2.2, 4.2, 5.6, 6.6], "rev-vdW-DF2": [2.7, 4.6, 5.9, 6.8], "optB88-vdW": [3.0, 4.8, 6.1, 7.0], "spread": [0.8, 0.6, 0.5, 0.4]}, "log10_chance_that_a_colliding_molecule_reacts_before_it_leaves": {"r²SCAN+rVV10": [0.0, 0.0, 0.0, 0.0], "rev-vdW-DF2": [0.0, 0.0, 0.0, 0.0], "optB88-vdW": [0.0, 0.0, 0.0, 0.0], "spread": [0.0, 0.0, 0.0, 0.0]}, "log10_rate_per_site_per_second": {"r²SCAN+rVV10": [4.3, 4.3, 4.2, 4.2], "rev-vdW-DF2": [4.3, 4.3, 4.2, 4.2], "optB88-vdW": [4.3, 4.3, 4.2, 4.2], "spread": [0.0, 0.0, 0.0, 0.0]}}]}, "run_times": ["placing of the adsorbate's starts, by geometry alone: 3 s on 4 vCPUs (Intel Xeon).", "relaxations with a learned potential, and not DFT, 2 runs (69 atoms): 2 to 25 s each on one shared H100.", "anneals by molecular dynamics, and relaxations with a learned potential, and not DFT, 2 runs (69 atoms): 26 to 66 s each on one shared H100.", "search for poses with the learned potential PET-MAD-S 1.6.0 and D3 (69 atoms): 898 s on 16 vCPUs (AMD EPYC).", "r²SCAN+rVV10 relaxation, with the learned potential PET-MAD choosing the steps, 9 runs (64 to 69 atoms): 85 to 3,262 s each on 16 vCPUs (AMD EPYC, Intel Xeon).", "r²SCAN+rVV10 single point, with a search for lower electronic states, 7 runs (64 to 69 atoms): 363 to 1,638 s each on 16 vCPUs (AMD EPYC, Intel Xeon).", "r²SCAN+rVV10 relaxation of a molecule in the DFT code, with the learned potential PET-MAD choosing the steps (5 atoms): 27 s on 8 vCPUs (AMD EPYC).", "r²SCAN+rVV10 single point of a molecule in the DFT code, with a search for lower electronic states (5 atoms): 35 s on 8 vCPUs (AMD EPYC).", "search for the step's paths with the learned potential PET-MAD and D3(BJ) (69 atoms): 3,366 s on 16 vCPUs (AMD EPYC).", "r²SCAN+rVV10 search for saddles and their ends in the DFT code, with the learned potential PET-MAD choosing the steps (69 atoms): 21,811 s on 32 vCPUs (AMD EPYC).", "rev-vdW-DF2 single point, with a search for lower electronic states, 3 runs (64 to 69 atoms): 230 to 993 s each on 16 vCPUs (AMD EPYC, Intel Xeon).", "optB88-vdW single point, with a search for lower electronic states, 3 runs (64 to 69 atoms): 217 to 811 s each on 16 vCPUs (AMD EPYC, Intel Xeon).", "RPBE single point, with a search for lower electronic states, 3 runs (64 to 69 atoms): 162 to 796 s each on 16 vCPUs (AMD EPYC, Intel Xeon).", "rev-vdW-DF2 single point of a molecule in the DFT code, with a search for lower electronic states (5 atoms): 14 s on 8 vCPUs (AMD EPYC).", "optB88-vdW single point of a molecule in the DFT code, with a search for lower electronic states (5 atoms): 13 s on 8 vCPUs (AMD EPYC).", "RPBE single point of a molecule in the DFT code, with a search for lower electronic states (5 atoms): 11 s on 8 vCPUs (AMD EPYC).", "rev-vdW-DF2 single points on 3 structures in the DFT code, with a search for lower electronic states (69 atoms): 1,094 s on 16 vCPUs (Intel Xeon).", "optB88-vdW single points on 3 structures in the DFT code, with a search for lower electronic states (69 atoms): 1,862 s on 16 vCPUs (Intel Xeon).", "RPBE single points on 3 structures in the DFT code, with a search for lower electronic states (69 atoms): 1,822 s on 16 vCPUs (Intel Xeon).", "r²SCAN+rVV10 force constants by finite differences in the DFT code, 3 runs (69 atoms): 3,800 to 9,835 s each on 16 vCPUs (AMD EPYC, Intel Xeon).", "r²SCAN+rVV10 force constants by finite differences in the DFT code (5 atoms): 96 s on 8 vCPUs (AMD EPYC)."]}